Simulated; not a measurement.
{"formula": "SrNpO3", "space_group": "Imma", "property": "altermagnetism and spin splitting", "method": {"name": "r²SCAN+U (U = 1 eV on Np)", "program": "dft", "known_error": "Its classing of a given order agreed with a second analysis for all 137 antiferromagnets in our tests, and r²SCAN overstated the largest splitting by 40% in the one metal that we set against photoemission (Yang et al., arXiv:2405.12575)."}, "notes": ["The remaining notes are on the crystal's structure and ground state.", "The moments on neptunium are the spins alone, without the orbital moment, which opposes the spin and is usually as large or larger. The real moments on neptunium, and their order, may be quite different, or they may vanish.", "With spin–orbit coupling a gap in r²SCAN+U is usually too narrow, so it needn't be nearer the real one than the gap without.", "r²SCAN+U can choose the wrong magnetic order, or give one to a crystal that really has none."], "values": {"is_altermagnet": true, "largest_spin_moment_within_a_sphere_μB": 2.6, "wave_type": "d", "mean_splitting_in_the_top_1_eV_of_filled_states_eV": 0.015, "mean_splitting_in_the_bottom_1_eV_of_empty_states_eV": 0.021, "largest_splitting_in_those_filled_states_eV": 0.086, "is_clearly_below_other_sorts_of_order": true, "best_other_order_less_best_altermagnet_meV_per_magnetic_atom": 0.6}, "structure": {"cell": {"a": 6.13, "b": 8.607, "c": 6.106}, "sites": [["Sr", "4e", 0, 0.25, 0.4763], ["Np", "4a", 0, 0, 0], ["O", "4e", 0, 0.25, 0.8846], ["O", "8g", 0.25, 0.0667, 0.25]], "relaxed_in": "r²SCAN+U (U = 1 eV on Np)", "starting_structure": "a calculated one, made by putting other elements into a structure from the Materials Project or the Crystallography Open Database and relaxing it with the learned potential PET-OMat"}, "ground_state": {"method": "r²SCAN+U", "program": "dft", "energy_above_hull_meV_per_atom": 26, "magnetic_order": "antiferromagnetic"}, "notes_on_the_results": {"notes": ["In the calculated order, spins are opposed in all of the Np–Np pairs at 4.30 Å and in all at 4.33 Å. The real crystal's pattern can be another.", "It is an altermagnet, of d-wave type. No translation or inversion takes one spin's atoms to the other's, but a twofold rotation does. So the two spins' bands are split, with a sign that changes across two surfaces through Γ. Of the orders that were searched, the best that isn't an altermagnet lies 0.7 meV per Np higher. That compares the best order of each sort on the structure and k-points of the search's rougher runs, and so leaves out what each gains by relaxing. An order that alternates from cell to cell is no altermagnet. For each of the 4 distinct ways to double the cell, the one that is most like this order was also run, with no atom moved from this order's own relaxed structure. The lowest of those, which alternates across the (101) planes, lies 0.6 meV per Np higher. The energy that is given for the best other order counts the lowest of the doubled cells too.", "The splittings leave out spin–orbit coupling, and are between each band and the same band of the other spin at its k-point. A mean splitting is over a mesh of 1,009 k-points that is skewed to keep off the planes where symmetry allows no splitting. The largest splitting found in the top 1 eV of the filled states is 0.086 eV, between −0.11 and −0.02 eV from the valence top, at a point near k = (0.05, 0.39, 0.19). Bands are paired in order of energy, which understates a splitting where they cross. Here k is in the reciprocal axes of the conventional cell.", "The remaining notes are on the crystal's structure and ground state.", "Another structure of this formula, one from OQMD in space group Pnma, lies 20 meV per atom below the crystal."]}, "run_times": {"this_property": ["r²SCAN+U single point with band energies (10 atoms, 6×6×6 k-mesh, bands at 504 k-points, spin-polarised): 75 s on 16 vCPUs (Intel Xeon).", "r²SCAN+U single point, 2 runs (spin-polarised): 2.0 min (10 atoms, 128 k-points) and 3.8 min (20 atoms, 64 k-points) on 4 vCPUs (Intel Xeon).", "r²SCAN+U single point, 3 runs (20 atoms, 64 k-points, spin-polarised): 49 s to 1.9 min each on 16 vCPUs, summing to 3.8 min.", "Together these used 1.7 vCPU-hours."]}}